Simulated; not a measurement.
{"formula": "Hf2Fe5AlB2", "space_group": "P4/mbm", "property": "plasma frequency and Fermi velocity", "method": {"name": "r²SCAN", "program": "The DFT code and BoltzTraP2 26.3.1", "known_error": "In our tests on 28 metals, its plasma frequencies missed the measured ones by 13% in the median and were mostly too high, most of all in the magnets Fe and FeSn, at 1.7 and 2.6 times the measured."}, "notes": ["BoltzTraP2 interpolated the bands from 240 irreducible k-points. The sums over the Fermi surface are at 300 K, without spin–orbit coupling. The plasma frequency is Drude's, unscreened. All electrons are taken to have one mean free path λ, which isn't calculated. Correlations that make electrons heavier are left out.", "These are the figures of the magnetic order that is given, and can change much with that order.", "The remaining notes are on the crystal's structure and ground state.", "r²SCAN puts the magnetic metals Cr, Fe and Co too low in energy beside many of their compounds, so one that has been made can seem unstable, most of all where that element is among its competing phases.", "r²SCAN can give a metal moments that are too large, or that the real one lacks, and can choose the wrong order."], "caution": "The crystal's structure or ground state is in some doubt; see the notes after the results.", "values": {"plasma_frequency_eV": 3.12, "rms_fermi_velocity_1e5_m_per_s": 2.67, "resistivity_times_mean_free_path_1e-16_ohm_m2": 16.9, "lowest_plasma_frequency_eV": 1.73, "highest_plasma_frequency_eV": 4.82, "resistivity_times_mean_free_path_along_best_axis_1e-16_ohm_m2": 7.99, "resistivity_times_mean_free_path_along_worst_axis_1e-16_ohm_m2": 37.9, "spin_polarisation_of_current_percent": 44}, "structure": {"cell": {"a": 8.642, "c": 3.103}, "sites": [["Hf", "4g", 0.1765, 0.6765, 0], ["Fe", "2c", 0, 0.5, 0.5], ["Fe", "8j", 0.0675, 0.2222, 0.5], ["Al", "2a", 0, 0, 0], ["B", "4g", 0.38, 0.88, 0]], "relaxed_in": "r²SCAN", "starting_structure": "a calculated one from the Alexandria database"}, "ground_state": {"method": "r²SCAN", "program": "dft", "energy_above_hull_meV_per_atom": 164, "magnetic_order": "ferromagnetic", "kind_of_order_is_decided_in_this_method": false}, "notes_on_the_results": {"notes": ["The plasma frequency is 1.73 eV in the ab plane and 4.82 along c, with a root mean square of 3.12.", "The resistivity times λ is 37.9 × 10⁻¹⁶ Ω m² in the ab plane and 7.99 along c, with a harmonic mean of 16.9.", "The mean plasma frequency is 2.65 eV for the majority spin and 1.65 eV for the minority spin, which add in squares. In these sums the two spins have 0.10 and 0.50 states per eV and atom, with root-mean-square velocities of 5.49 and 1.55 × 10⁵ m/s. With one relaxation time, the current's spin polarisation is 44%, in favour of the majority spin.", "The remaining notes are on the crystal's structure and ground state.", "The search of magnetic orders also led to another form, with space group P4/mbm and 11.69 Å³ per atom, which is 4 meV per atom lower.", "The magnetic order is undecided, since the lowest states are too close to rank with confidence."]}, "run_times": {"this_property": ["r²SCAN single point with band energies, 5 runs (20 atoms, 400 k-points, spin-polarised): from 52 s (bands at 50 k-points) to 2.4 min (bands at 320 k-points) on 16 vCPUs (Intel Xeon), summing to 8.3 min.", "BoltzTraP2, band interpolation and Boltzmann transport, 3 runs (20 atoms, 28 bands): from 8 s (50 irreducible k-points) to 11 s (112 irreducible k-points) on 4 vCPUs (AMD EPYC), summing to 29 s.", "Together these used 2.2 vCPU-hours."]}}